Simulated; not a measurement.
{"material": "amorphous Si₆₂Al₃₈ oxide", "nominal_atomic_percent": {"Al": 13.52, "O": 64.41, "Si": 22.06}, "how_its_cells_were_made": "The learned potential PET-MAD-S 1.6 cooled 6 melts of about 103 atoms (starting temperature 3800 to 4400 K) at 83 to 96 K/ps, with its pressure corrected to DFT's, to 45% of their starting temperature, and then to 300 K in a few ps. VASP, in r²SCAN+rVV10 without spin, then relaxed each glass's atoms and volume at 0 K. Springs kept the hot anions from pairing. So fast a quench leaves more disorder than a real glass has, and the composition may really crystallise or unmix.", "cell": "Number 4 of 6. One cell's values scatter about the glass's.", "atoms_in_the_cell": {"Al": 14, "O": 65, "Si": 22}, "structure": {"method": "A learned potential's quench, last relaxed in r²SCAN+rVV10 by our DFT code.", "cubic_cell_side_angstrom": 11.318, "positions_angstrom": {"Al": [[6.54, 6.17, 7.05], [1.88, 3.98, 6.43], [11.15, 5.74, 8.1], [3.52, 7.09, 6.17], [3.57, 1.43, 10.45], [3.36, 4.44, 4.21], [8.13, 8.53, 9.77], [10.01, 1.22, 5.17], [9.09, 0.1, 2.64], [0.44, 2.67, 9.11], [4.55, 1.81, 5.72], [10.12, 6.96, 10.7], [7.47, 1.43, 7.0], [0.82, 5.4, 10.68]], "O": [[7.84, 7.19, 6.57], [7.66, 1.66, 10.45], [9.12, 8.74, 8.38], [5.27, 10.72, 10.1], [0.46, 4.35, 9.4], [4.65, 3.19, 4.49], [3.39, 2.57, 6.8], [11.05, 8.78, 2.05], [6.56, 8.22, 9.0], [8.95, 4.37, 2.06], [8.02, 10.41, 3.54], [6.12, 5.09, 5.75], [0.63, 7.98, 4.48], [8.54, 4.02, 10.14], [8.46, 6.68, 10.18], [2.15, 2.07, 9.53], [0.23, 4.17, 2.55], [7.65, 9.8, 10.82], [7.25, 3.62, 3.86], [6.26, 2.37, 6.04], [10.4, 6.46, 2.98], [6.85, 2.93, 1.35], [10.6, 2.79, 4.68], [3.44, 5.05, 2.66], [4.87, 7.05, 7.43], [0.17, 6.74, 9.65], [8.4, 2.41, 8.0], [4.75, 9.71, 7.72], [4.02, 6.95, 1.0], [2.2, 5.25, 0.31], [8.74, 1.78, 2.79], [10.71, 5.67, 0.51], [0.82, 5.21, 6.85], [1.81, 3.6, 4.64], [1.99, 0.18, 7.48], [10.3, 2.02, 9.74], [9.85, 8.59, 11.08], [6.49, 9.86, 5.64], [10.58, 0.14, 3.77], [0.46, 9.61, 6.53], [0.57, 10.29, 0.03], [2.78, 9.15, 0.59], [10.6, 7.37, 6.75], [1.16, 2.62, 7.46], [5.03, 2.21, 10.91], [1.09, 1.8, 2.94], [6.37, 0.34, 0.94], [8.34, 0.58, 5.66], [1.56, 0.09, 4.93], [6.82, 5.32, 8.52], [3.3, 5.39, 5.67], [1.63, 6.94, 2.28], [6.47, 0.32, 7.83], [9.64, 10.85, 1.16], [4.43, 0.09, 5.67], [4.07, 8.1, 9.88], [9.06, 9.32, 5.77], [10.86, 0.69, 6.55], [4.0, 0.93, 8.66], [2.84, 0.43, 0.29], [4.15, 8.59, 5.38], [9.46, 5.4, 8.15], [5.41, 9.11, 0.73], [1.62, 10.66, 2.4], [2.0, 7.6, 6.77]], "Si": [[7.97, 3.14, 2.49], [9.09, 8.13, 6.91], [10.58, 9.65, 0.74], [0.3, 7.57, 2.96], [5.19, 11.14, 8.57], [2.81, 6.03, 1.58], [7.96, 10.29, 5.12], [1.98, 10.52, 0.8], [0.9, 0.28, 3.47], [10.35, 5.14, 2.06], [0.64, 8.08, 6.11], [6.46, 1.83, 0.23], [6.27, 10.31, 0.05], [8.27, 5.31, 9.2], [0.85, 11.13, 6.39], [6.18, 3.71, 5.02], [8.76, 2.49, 9.58], [4.1, 8.33, 0.21], [5.06, 8.19, 8.62], [0.52, 3.1, 3.72], [4.91, 9.88, 5.91], [2.52, 1.65, 7.91]]}}, "density": {"method": "The volume that VASP's r²SCAN+rVV10 gave after the learned potential's quench.", "known_error": "It was 4% from the measured density (root mean square) in 45 oxide glasses and dense films.", "g_per_cm3": 2.33}, "thermal_conductivity": {"method": "Calculated by the harmonic theory of Allen and Feldman, in r²SCAN+rVV10 without spin, by our plane-wave PAW DFT code. That relaxed the cell's atoms again at its volume, to 0.003 eV/Å, and found its force constants by perturbation theory, at 500 eV and Γ. They were interpolated to 4×4×4 wavevectors, with the long-ranged forces of the Born charges. A mode's diffusivity sums its couplings to the others by the heat flux, and we gave that sum's delta function a Gaussian's standard deviation of 1.5 meV, which is four spacings of the lower half of the modes. The modes have Bose–Einstein statistics, and the structure is frozen at every temperature. Anharmonicity, the long free paths of sound waves, any electrons' heat and a film's interfaces are left out.", "known_error": "It usually reads low, and it failed its check on films. For about 55 bulk oxide glasses at room temperature, it gave a median 0.8 of the measured value, and 0.65 to 1.1 for eight in ten. About a quarter of those were measured as diffusivities, which we multiplied by our own heat capacities. For 19 oxide and nitride films the median was 0.8 too, but that range was 0.5 to 1.6, and it predicted the changes between one laboratory's films no better than assuming none. In–Zn and In–Ga–Zn oxides read 0.45 to 0.75, and no oxide of Hf or Zr could be checked. Other temperatures are nearly unchecked, and the cold values can be much lower still, as Si₃N₄'s was at 100 K.", "at_300_k_w_per_m_k": 0.924, "along_x_y_and_z_at_300_k_w_per_m_k": [0.904, 0.994, 0.874], "by_temperature_w_per_m_k": {"100 K": 0.435, "150 K": 0.622, "200 K": 0.754, "250 K": 0.851, "300 K": 0.924, "400 K": 1.02, "500 K": 1.08, "600 K": 1.12}}, "dielectric_response": {"method": "Perturbation theory in r²SCAN+rVV10 by our DFT code, on a shifted 2×2×2 mesh, with the ions' part from the harmonic modes at Γ. One soft mode can dominate that part in a cell.", "known_error": "These weren't themselves checked against measurements. In 356 oxide cells both constants were a median 2% above those of a method in VASP, whose static constant erred by about 25% against measured oxides. That one was 1.6 to 1.8 times too high for five of nine films with much La or Zr, and only 0.4 to 0.6 of the four highest measured constants, those of Nb₂O₅, SrTa₂O₆, LaLuO₃ and a bismuth borate.", "electronic_dielectric_constant": 2.24, "static_dielectric_constant": 5.03, "mean_born_charges_e": {"Al": 2.63, "O": -1.64, "Si": 3.17}}, "run_times": ["r²SCAN+rVV10 relaxation, perturbation theory with a field and Allen–Feldman sums in our DFT code (101 atoms): 396 s on 16 vCPUs (AMD EPYC)."]}